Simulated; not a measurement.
{"material": "A free film of α (corundum, R-3c) Al2O3 with (10-10) faces, 8 layers of cations thick, at its crystal's own lattice, bare", "series": ["A free film of α (corundum, R-3c) Al2O3 with (10-10) faces, at its crystal's own lattice, bare. What changes is the thickness."], "method": "Plane-wave PAW DFT in VASP 6.6.1, with static nuclei and a 600 eV cutoff, on a neutral periodic film of Al32O48 with 14 Å of vacuum and a dipole correction. It was cut from the crystal's r²SCAN+rVV10 structure (indexed on a cell of 4.750, 4.750 and 12.963 Å at 90.0°, 90.0° and 120.0°), with a face of 4.750 × 12.963 Å at 90.0°. Energies are on a 2×1 k-mesh that is shifted off Γ. Levels are on a 4×2 one with Γ, which can miss a band's edge, and so are HSE06's energies, as differences from r²SCAN+rVV10's. One-shot HSE06 is HSE06's energy and levels on r²SCAN+rVV10's orbitals, without self-consistency. There is no vibrational energy, substrate or electrode. The learned potential PET-MAD, with an electrostatic term of ours, relaxed 958 arrangements of a face on 3 cuts of the crystal, with the inside held, and then 75 whole films. It also relaxed 8 starts made from the forms that like films take at another thickness or strain, in a smaller cell or in a like compound. With steps from PET-MAD, r²SCAN+rVV10 relaxed 6 structures, and this is the lowest that keeps the phase. The others ended +0.10, +0.17, +0.17, +0.26 and +0.28 eV from it. No larger cell was searched, and no other phase unless this film or a like one fell into it. Every atom was free, with no symmetry. The other functionals' values are single points on that structure and on its crystal's. By our own marks, a film keeps its phase if at most a twentieth of its middle layers' bonds break, as few are new, and as vectors they lie within 0.35 Å of the crystal's on average. A bond that moves by over 1.2 Å counts as broken.", "known_errors": ["r²SCAN+rVV10's bare surface energies, as means over Wulff shapes, against 17 measured on oxides, nearly all by calorimetry on powders: 28% off on average (our mark is 25%), and 7 are too large in size; the changes between them are 79% off (mark 50%), and 37 of 49 go the right way. This missed our marks. The measurements disagree too: monoclinic ZrO2 has 3.45 J/m² by its heat of solution (Radha et al., 2009), and 1.93 by that of adsorbing water (Drazin and Castro, 2015).", "r²SCAN+rVV10's shifts of the outer atoms, against 18 from diffraction on TiO2, Al2O3, MgO and ZnO: 64% off on average (our mark is 40%), and 12 are too large in size; 16 of 18 have the right sign. This missed our marks.", "The crystals' ionisation energies in HSE06, one-shot or self-consistent, against 9 from photoemission on oxides and GaN: 7% off on average (our mark is 10%), and 3 are too large in size; the changes between them are 71% off (mark 50%), and 24 of 27 go the right way. This missed our marks.", "A search with twice the effort, from another seed, found a lower form, by over 0.02 J/m², in 0 of 40 bare films that keep their phase. The largest gain was 0.00 J/m², or 0% of their mean surface energy.", "The records give the forms so found, but a film with no such start may have missed as much.", "In PBEsol, Quantum ESPRESSO's energies for each area differ from VASP's by 1.1% on average, in 82 of our bare films.", "On average over the 27 of our bare Al2O3 films that had both, one-shot HSE06 differs from self-consistent HSE06 by 0.2% in the energy for each area, +0.06 eV (+0.8%) in the ionisation energy and -0.01 eV (-0.2%) in the gap."], "thickness_at_the_crystal's_density_nm": 1.1, "r²SCAN+rVV10_phase": "Of the 144 bonds that its middle has as cut, it has broken 4, and it has made 0 new. As vectors they lie 0.23 Å from the crystal's. The coordination there is 5.6. So it keeps its phase.", "energies": {"about": "The film's energy over that of its crystal, for the area of its two faces, so it's their mean.", "surface_energy_J_per_m2": {"r²SCAN+rVV10": 2.646, "r²SCAN": 2.388, "PBEsol": 2.286, "LDA": 2.588, "one-shot HSE06": 2.213, "spread_as_percent_of_the_main_value": 16}, "the_compound's_usual_phase": "α (corundum, R-3c)", "the_film's_energy_over_that_phase's_crystal_meV_per_cation": {"r²SCAN+rVV10": 635.5, "r²SCAN": 573.7, "PBEsol": 549.0, "LDA": 621.6, "one-shot HSE06": 531.5}}, "r²SCAN+rVV10_stress": {"about": "The film's stress beyond its crystal's, as the mean of its two faces. It's positive where a face would shrink, and x is along the cell's first axis.", "surface_stress_N_per_m": {"xx": 2.79, "yy": 4.66, "xy": 0.0}}, "levels_eV": {"the_top's_vacuum_over_the_bottom's": {"r²SCAN+rVV10": 0.0, "r²SCAN": 0.0, "PBEsol": 0.0, "LDA": 0.0}, "about_the_edges": "Against the vacuum beside each face. The film's own edges are its last filled and first empty levels, wherever in the film they lie. The crystal's edges are those of the bulk, placed by the mean potential at the middle layers' cations, so they leave out surface states and confinement.", "the_film's_own_edges": {"r²SCAN+rVV10": {"top": {"ionisation_energy": 7.23, "electron_affinity": 2.69}, "bottom": {"ionisation_energy": 7.23, "electron_affinity": 2.69}, "gap": 4.54}, "one-shot HSE06": {"top": {"ionisation_energy": 8.09, "electron_affinity": 2.55}, "bottom": {"ionisation_energy": 8.09, "electron_affinity": 2.55}, "gap": 5.54}}, "the_crystal's_edges": {"r²SCAN+rVV10": {"top": {"ionisation_energy": 7.94, "electron_affinity": 0.75}, "bottom": {"ionisation_energy": 7.94, "electron_affinity": 0.75}, "gap": 7.19}, "one-shot HSE06": {"top": {"ionisation_energy": 8.75, "electron_affinity": 0.61}, "bottom": {"ionisation_energy": 8.75, "electron_affinity": 0.61}, "gap": 8.14}}}, "r²SCAN+rVV10_structure": {"about": "Coordinations are Hoppe's effective ones, with their weighted bond lengths. An anion's charge is Bader's, with its hydrogens'. A face's anions are those down to 1.2 Å under its outer layer of cations.", "space_group_within_0.05_A": "P2_1/c", "its_cut_leaves_two_like_faces": true, "the_crystal": {"coordination": 5.8, "bond_A": 1.899, "bader_charge_e": 2.52, "anions": ["6 O on 4 cations at 1.91 Å, -1.68 e"]}, "layers_of_cations_from_the_top": {"coordination": [3.8, 4.9, 5.5, 5.7, 5.7, 5.5, 4.9, 3.8], "bond_A": [1.806, 1.872, 1.89, 1.899, 1.899, 1.89, 1.872, 1.806], "bader_charge_e": [2.49, 2.51, 2.51, 2.52, 2.52, 2.51, 2.51, 2.49]}, "spacings_between_them_A": [1.37, 1.476, 1.309, 1.44, 1.309, 1.477, 1.37], "their_changes_from_the_crystal's_percent": [-0.1, 7.7, -4.5, 5.0, -4.5, 7.7, -0.1], "each_face's_anions_and_any_foreign_ones_inside": {"top": ["2 O on 2 cations at 1.76 Å, -1.63 e", "6 O on 3 cations at 1.87 Å, -1.66 e"], "bottom": ["2 O on 2 cations at 1.76 Å, -1.63 e", "6 O on 3 cations at 1.87 Å, -1.66 e"]}, "cell_A": [[4.75, 0.0, 0.0], [0.0, 12.963, 0.0], [0.0, 0.0, 25.2]], "fractional_positions": {"O": "0.9027 0.7895 0.7218; 0.1012 0.2894 0.7218; 0.1982 0.5532 0.7011; 0.8052 0.0532 0.7011; 0.3440 0.9190 0.6830; 0.6595 0.4190 0.6830; 0.7686 0.6122 0.6459; 0.2348 0.1122 0.6459; 0.7980 0.9074 0.6339; 0.2055 0.4075 0.6339; 0.1765 0.7398 0.6334; 0.8269 0.2398 0.6334; 0.3258 0.9149 0.5827; 0.6777 0.4149 0.5827; 0.3266 0.5781 0.5810; 0.6769 0.0781 0.5810; 0.6848 0.7542 0.5801; 0.3186 0.2542 0.5801; 0.1396 0.7489 0.5317; 0.8638 0.2488 0.5317; 0.2069 0.0836 0.5286; 0.7966 0.5836 0.5286; 0.8392 0.9167 0.5200; 0.1643 0.4167 0.5200; 0.3392 0.5841 0.4801; 0.6642 0.0841 0.4801; 0.2965 0.9173 0.4714; 0.7069 0.4173 0.4714; 0.3638 0.2520 0.4684; 0.6396 0.7520 0.4683; 0.8186 0.2467 0.4199; 0.1847 0.7466 0.4199; 0.8264 0.9227 0.4190; 0.1769 0.4227 0.4190; 0.1776 0.0859 0.4173; 0.8258 0.5859 0.4173; 0.3268 0.2610 0.3667; 0.6764 0.7610 0.3667; 0.2979 0.5934 0.3662; 0.7053 0.0934 0.3662; 0.2684 0.8886 0.3541; 0.7348 0.3886 0.3541; 0.1593 0.0818 0.3170; 0.8438 0.5818 0.3170; 0.6979 0.9476 0.2990; 0.3051 0.4476 0.2990; 0.4021 0.7113 0.2782; 0.6003 0.2113 0.2782", "Al": "0.9771 0.9148 0.6969; 0.0265 0.4148 0.6969; 0.0075 0.6760 0.6901; 0.9959 0.1760 0.6900; 0.4708 0.5262 0.6471; 0.5326 0.0261 0.6471; 0.4756 0.8260 0.6311; 0.5278 0.3261 0.6311; 0.9804 0.6471 0.5839; 0.0231 0.1471 0.5839; 0.9867 0.8517 0.5771; 0.0168 0.3518 0.5771; 0.4866 0.6855 0.5287; 0.5169 0.1854 0.5287; 0.4980 0.9823 0.5285; 0.5056 0.4823 0.5285; 0.0054 0.0186 0.4715; 0.9981 0.5186 0.4715; 0.0169 0.3154 0.4713; 0.9866 0.8154 0.4713; 0.5166 0.1491 0.4229; 0.4867 0.6491 0.4229; 0.4803 0.8538 0.4161; 0.5231 0.3538 0.4161; 0.0277 0.1748 0.3689; 0.9756 0.6748 0.3689; 0.9705 0.9746 0.3529; 0.0325 0.4746 0.3529; 0.5072 0.8248 0.3100; 0.4957 0.3248 0.3100; 0.4769 0.5860 0.3031; 0.5262 0.0860 0.3031"}}, "run_times": ["a crystal's r²SCAN+rVV10 relaxation in VASP, with steps from PET-MAD (10 atoms): 409 s on 8 vCPUs (AMD EPYC).", "a search of the faces with the learned potential PET-MAD, 4 runs (80 atoms): 333 to 707 s each on 16 vCPUs (AMD EPYC, Intel Xeon).", "a film's r²SCAN+rVV10 relaxation in VASP, with steps from PET-MAD, 6 runs (80 atoms): 688 to 990 s each on 16 vCPUs (AMD EPYC, Intel Xeon).", "relaxations with the learned potential PET-MAD, 3 runs (80 atoms): 57 to 103 s each on 8 vCPUs (AMD EPYC, Intel Xeon).", "a film's single points in VASP, in r²SCAN+rVV10, r²SCAN, PBEsol and the LDA, with Bader's charges by critic2 (80 atoms): 940 s on 16 vCPUs (Intel Xeon).", "a film's one-shot HSE06 single point in VASP, after one in r²SCAN+rVV10 (80 atoms): 1,117 s on 32 vCPUs (Intel Xeon).", "a crystal's single points in VASP, in r²SCAN+rVV10, r²SCAN, PBEsol and the LDA, with Bader's charges by critic2, 2 runs (10 atoms): 185 to 321 s each on 8 vCPUs (AMD EPYC).", "a crystal's one-shot HSE06 single point in VASP, after one in r²SCAN+rVV10 (10 atoms): 375 s on 16 vCPUs (AMD EPYC).", "a crystal's one-shot HSE06 single point in VASP, after one in r²SCAN+rVV10 (10 atoms): 212 s on 8 vCPUs (AMD EPYC).", "a crystal's r²SCAN+rVV10 relaxation in VASP, with steps from PET-MAD (10 atoms): 394 s on 16 vCPUs (Intel Xeon)."]}